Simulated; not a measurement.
{"formula": "SrWO4", "space_group": "P4/nbm", "property": "infrared spectrum", "method": {"name": "r²SCAN, from the harmonic vibrations at Γ and the Born charges", "program": "dft", "known_error": "In our tests of r²SCAN on 200 measured infrared and Raman lines of 41 crystals, half of the frequencies were within 1.6% and nine in ten within 7%, soft ones worst, but no intensity was compared with a measurement."}, "notes": ["By symmetry, the optical modes are 2A1g + B1g + 3B2g + 5Eg, seen in Raman spectra alone; 3A2u + 4Eu, seen in infrared spectra alone; and A1u + 2A2g + 2B1u + B2u, seen in neither.", "Only a few kinds of bond are examined in naming a mode's motion, so it may also stretch others.", "The lines are at their harmonic, transverse frequencies. Stability away from Γ wasn't calculated. Intensities are areas, averaged over directions and for a mole of the formula as it's written. A relative one has the largest as 100, and is null where symmetry forbids the line. Brackets give the direction of the field that is absorbed. Only the main shares of the kinetic energy are given.", "The values leave out spin–orbit coupling.", "The remaining notes are on the crystal's structure and ground state.", "In a wide-gap oxide of Ti, V, Nb, Ta, Mo or W, the gap in r²SCAN is typically 0 to 15% below the measured edge of absorption, by our tests."], "values": {"infrared_active_lines": 7, "strongest_line_cm-1": 772, "its_intensity_km_per_mol": 1844, "total_intensity_km_per_mol": 3724, "highest_polar_longitudinal_frequency_cm-1": 900, "lines": [{"frequency_cm-1": 57, "symmetry": "Eg", "relative_intensity": null, "raman_active": true, "kinetic_energy": "W 81%", "motion": "shifts WO₄ groups"}, {"frequency_cm-1": 117, "symmetry": "A2g", "relative_intensity": null, "raman_active": false, "kinetic_energy": "Sr 96%"}, {"frequency_cm-1": 120, "symmetry": "Eu (⊥ c)", "relative_intensity": 7, "raman_active": false, "kinetic_energy": "O 97%", "motion": "turns WO₄ groups"}, {"frequency_cm-1": 143, "symmetry": "Eu (⊥ c)", "relative_intensity": 6, "raman_active": false, "kinetic_energy": "Sr 71%, W 26%"}, {"frequency_cm-1": 146, "symmetry": "B2g", "relative_intensity": null, "raman_active": true, "kinetic_energy": "W 85%", "motion": "shifts WO₄ groups"}, {"frequency_cm-1": 151, "symmetry": "Eg", "relative_intensity": null, "raman_active": true, "kinetic_energy": "Sr 93%"}, {"frequency_cm-1": 156, "symmetry": "A2u (∥ c)", "relative_intensity": 9, "raman_active": false, "kinetic_energy": "Sr 74%, W 19%"}, {"frequency_cm-1": 186, "symmetry": "B2u", "relative_intensity": null, "raman_active": false, "kinetic_energy": "O 100%", "motion": "turns WO₄ groups"}, {"frequency_cm-1": 257, "symmetry": "A2g", "relative_intensity": null, "raman_active": false, "kinetic_energy": "O 96%", "motion": "turns WO₄ groups"}, {"frequency_cm-1": 260, "symmetry": "Eg", "relative_intensity": null, "raman_active": true, "kinetic_energy": "O 98%", "motion": "turns WO₄ groups"}, {"frequency_cm-1": 274, "symmetry": "A2u (∥ c)", "relative_intensity": 3, "raman_active": false, "kinetic_energy": "O 88%", "motion": "bends WO₄ groups"}, {"frequency_cm-1": 312, "symmetry": "B1g", "relative_intensity": null, "raman_active": true, "kinetic_energy": "O 100%", "motion": "bends WO₄ groups"}, {"frequency_cm-1": 341, "symmetry": "B1u", "relative_intensity": null, "raman_active": false, "kinetic_energy": "O 100%", "motion": "bends WO₄ groups"}, {"frequency_cm-1": 341, "symmetry": "Eu (⊥ c)", "relative_intensity": 21, "raman_active": false, "kinetic_energy": "O 90%", "motion": "bends WO₄ groups"}, {"frequency_cm-1": 370, "symmetry": "Eg", "relative_intensity": null, "raman_active": true, "kinetic_energy": "O 98%", "motion": "bends WO₄ groups"}, {"frequency_cm-1": 423, "symmetry": "B2g", "relative_intensity": null, "raman_active": true, "kinetic_energy": "O 96%", "motion": "bends WO₄ groups"}, {"frequency_cm-1": 425, "symmetry": "A1u", "relative_intensity": null, "raman_active": false, "kinetic_energy": "O 100%", "motion": "bends WO₄ groups"}, {"frequency_cm-1": 436, "symmetry": "A1g", "relative_intensity": null, "raman_active": true, "kinetic_energy": "O 100%", "motion": "bends WO₄ groups"}, {"frequency_cm-1": 772, "symmetry": "Eu (⊥ c)", "relative_intensity": 100, "raman_active": false, "kinetic_energy": "O 90%", "motion": "stretches W–O antisymmetrically"}, {"frequency_cm-1": 778, "symmetry": "B2g", "relative_intensity": null, "raman_active": true, "kinetic_energy": "O 89%", "motion": "stretches W–O antisymmetrically"}, {"frequency_cm-1": 792, "symmetry": "A2u (∥ c)", "relative_intensity": 55, "raman_active": false, "kinetic_energy": "O 85%", "motion": "stretches W–O antisymmetrically"}, {"frequency_cm-1": 813, "symmetry": "Eg", "relative_intensity": null, "raman_active": true, "kinetic_energy": "O 86%", "motion": "stretches W–O antisymmetrically"}, {"frequency_cm-1": 908, "symmetry": "A1g", "relative_intensity": null, "raman_active": true, "kinetic_energy": "O 100%", "motion": "stretches W–O symmetrically"}, {"frequency_cm-1": 921, "symmetry": "B1u", "relative_intensity": null, "raman_active": false, "kinetic_energy": "O 100%", "motion": "stretches W–O symmetrically"}]}, "structure": {"origin_choice": 2, "cell": {"a": 5.864, "c": 5.079}, "sites": [["Sr", "2a", 0.25, 0.25, 0], ["W", "2d", 0.75, 0.25, 0.5], ["O", "8m", 0.0825, 0.9175, 0.2777]], "relaxed_in": "r²SCAN", "starting_structure": "a guess, made by putting other elements into another crystal's structure, and relaxing or resizing it with learned potentials"}, "ground_state": {"method": "r²SCAN", "program": "dft", "energy_above_hull_meV_per_atom": 46, "magnetic_order": "none"}, "notes_on_the_results": {"notes": ["The Born charges, as means over directions and each element's atoms, are 2.77 for Sr, 4.49 for W and −1.82 for O. A line's dipole needn't follow from the mean Born charges, since their principal values run from −3.23 to −1.02 for O.", "The remaining notes are on the crystal's structure and ground state.", "The crystal's relaxation began in space group P2/c with 12 atoms in the primitive cell, and ended within 0.03 Å of the higher symmetry of space group P4/nbm.", "The crystal lies 46 meV per atom above another structure of this formula, one from the Materials Project in space group I4_1/a."]}, "run_times": {"this_property": ["r²SCAN DFPT Γ-point phonons, permittivity and Born charges with their ground state (12 atoms, 48 k-points, further k-points of its own for the field's response): 15 s on 16 vCPUs (AMD EPYC)."]}}